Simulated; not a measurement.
{"material": "amorphous Al₇₄Zr₁₆Nb₁₀ oxide", "family": "amorphous high-κ oxides", "design": {"base": "Al", "second": "Zr", "second_percent": 16, "third": "Nb", "third_percent": 10, "fourth": null, "fourth_percent": 0, "nitrogen": 0}, "nominal_atomic_percent": {"Al": 27.61, "Nb": 3.73, "O": 62.69, "Zr": 5.97}, "method": "One cell of this glass, which learned potentials quenched from the melt and DFT then relaxed. One cell's values scatter about the glass's. Springs kept the hot anions from pairing. So fast a quench leaves more disorder than a real glass has, and the composition may really crystallise or unmix. VASP then calculated the cells in r²SCAN+rVV10 at one k-point, without spin. A cell counts as relaxed if no force is over 0.15 eV/Å. A learned potential proposes how the ions follow a strain or a field, and directions in which it slides are pinned. That can leave one cell's modulus a fifth too high. The moduli are Voigt's averages, an upper bound. Neighbours are counted within 1.32 times the cation's usual distance to its three nearest anions, and their means are over the cations. The mean bond length averages each kind of bond's median. The formation energy is from the elements' crystals and molecules, whose runs had their own cutoff and k-meshes, with no correction. The electrons' responses are plain r²SCAN's. The spectrum is of independent electrons on a finer mesh, with the empty bands raised by HSE06's shift. Tauc's line is fitted where α is 30,000 to 200,000 per cm, and no gap is given where it ends well below the cells' lowest transitions. The index is at 633 nm, from ε∞ in a finite field, with that spectrum's dispersion.", "check_against_measurements": {"summary": "Against measurements on dense films and bulk glasses of oxides and oxynitrides, this method's mean error, and its root-mean-square error in a change, were: density 1% low and 5% (45 cases); Young's modulus 18% low and 21% (29 cases); index 1% high and 3% (34 cases); dielectric constant κ 3% low and 37% (76 cases); Tauc gap 13% low and 23% (31 cases, and 1 with no value). Over amorphous materials of all sorts, they were 1% high and 2% for 50 bond lengths, and 1% high and 13% for 53 coordination numbers. No formation energy or thermal conductivity was compared.", "properties": {"density": {"bar": "met", "least_change_taken_as_resolved": "12%"}, "Young's modulus": {"bar": "missed, with an error in a change of 21% (23% among films), against a bar of 11% and 64% for predicting no change", "least_change_taken_as_resolved": "26%"}, "refractive index": {"bar": "missed, with an error in a change of 4.1% among films, against a bar of 3.5% and 19% for predicting no change", "least_change_taken_as_resolved": "7%"}, "dielectric constant κ": {"bar": "missed, with an error in a change of 37% (45% among films), against a bar of 15% and 90% for predicting no change", "least_change_taken_as_resolved": "57%"}, "Tauc gap": {"bar": "missed, with an error in a change of 23%, against a bar of 9% and 39% for predicting no change", "least_change_taken_as_resolved": "26%"}, "mean bond length": {"bar": "missed, with an error in a change of 2.7% among films, against a bar of 2% and 22% for predicting no change", "least_change_taken_as_resolved": "4%"}, "mean coordination number": {"bar": "missed, with an error in a change of 13% (15% among films), against a bar of 10% and 69% for predicting no change", "least_change_taken_as_resolved": "17%"}}}, "atoms_in_the_cell": {"Al": 27, "Nb": 3, "O": 60, "Zr": 6}, "density_g_per_cm3": 3.835, "youngs_modulus_gpa": 136.827, "mean_coordination": 5.056, "mean_bond_length_angstrom": 1.897, "formation_energy_ev_per_atom": -3.258, "static_dielectric_constant": 11.539, "refractive_index": 1.85, "tauc_gap_ev": 4.341, "bulk_modulus_gpa": 113.504, "shear_modulus_gpa": 52.663, "electronic_dielectric_constant": 3.336, "hse06_gap_between_levels_at_gamma_ev": 4.504, "failures": [], "structure_from_the_learned_potential": {"cubic_cell_side_angstrom": 10.291, "positions_angstrom": {"Al": [[7.775, 1.334, 3.942], [3.083, 8.501, 0.514], [8.148, 7.1, 3.309], [6.401, 5.344, 1.228], [8.291, 1.631, 6.871], [1.338, 4.09, 1.944], [5.957, 2.824, 7.219], [9.934, 9.877, 2.651], [0.508, 5.25, 4.85], [10.164, 8.119, 4.936], [7.522, 0.679, 9.437], [9.442, 3.09, 10.246], [5.767, 5.644, 8.694], [1.076, 6.627, 2.35], [1.436, 0.101, 6.328], [4.354, 0.591, 0.455], [9.326, 9.113, 7.919], [0.288, 2.222, 4.469], [9.134, 5.647, 8.101], [7.268, 9.111, 5.721], [7.28, 7.708, 8.804], [8.719, 4.122, 2.789], [4.337, 3.346, 0.431], [3.664, 1.262, 8.009], [2.609, 8.773, 3.533], [6.851, 2.052, 1.506], [7.698, 4.937, 6.013]], "Nb": [[5.234, 6.596, 3.997], [3.127, 1.779, 3.482], [3.581, 4.176, 6.316]], "O": [[1.664, 4.138, 5.816], [7.592, 8.925, 7.404], [9.47, 5.026, 6.381], [8.258, 1.87, 0.347], [9.942, 6.702, 3.5], [6.911, 1.671, 8.086], [10.25, 9.305, 6.351], [0.849, 9.085, 3.793], [0.815, 6.846, 5.705], [8.681, 8.689, 2.229], [3.191, 6.402, 7.217], [2.2, 7.981, 1.965], [7.316, 3.181, 6.129], [7.189, 5.903, 4.625], [9.101, 7.365, 8.485], [0.65, 2.514, 9.522], [1.461, 2.532, 2.938], [7.535, 2.844, 3.028], [8.433, 8.257, 4.758], [3.812, 3.096, 4.516], [0.763, 5.579, 8.325], [3.515, 10.237, 3.599], [4.153, 1.985, 9.547], [1.62, 5.241, 3.323], [4.151, 1.857, 1.801], [4.501, 10.021, 7.902], [6.46, 7.742, 2.903], [4.689, 9.081, 1.013], [2.74, 10.187, 0.026], [7.351, 5.688, 7.621], [2.629, 3.859, 8.094], [5.222, 4.357, 7.587], [2.496, 8.957, 6.438], [9.786, 3.861, 4.163], [2.706, 7.398, 9.524], [7.907, 5.56, 2.188], [1.907, 1.121, 7.715], [9.486, 0.999, 3.681], [5.719, 8.347, 5.44], [6.826, 0.544, 2.706], [4.654, 5.325, 5.305], [4.514, 5.047, 9.903], [4.353, 2.272, 6.726], [9.91, 2.151, 6.282], [9.091, 0.574, 8.381], [0.676, 9.024, 8.737], [0.25, 0.189, 1.173], [3.611, 7.503, 4.176], [5.082, 5.655, 2.421], [6.854, 6.278, 10.077], [5.542, 7.385, 8.329], [9.105, 3.997, 8.789], [7.521, 9.16, 9.902], [1.694, 1.219, 4.99], [1.086, 5.721, 0.867], [2.695, 3.852, 0.839], [7.528, 0.606, 5.537], [6.131, 0.786, 0.367], [6.076, 3.57, 0.927], [9.876, 3.736, 1.508]], "Zr": [[4.416, 8.309, 6.956], [0.896, 0.486, 9.691], [2.48, 5.365, 9.654], [1.477, 7.443, 7.546], [6.737, 9.199, 1.518], [0.633, 3.473, 7.604]]}}, "structure_relaxed_by_dft": {"cubic_cell_side_angstrom": 10.287, "positions_angstrom": {"Al": [[7.774, 1.335, 3.941], [3.087, 8.491, 0.5], [8.146, 7.097, 3.304], [6.396, 5.341, 1.232], [8.285, 1.628, 6.866], [1.343, 4.096, 1.936], [5.95, 2.822, 7.206], [9.934, 9.873, 2.648], [0.502, 5.252, 4.844], [10.163, 8.112, 4.932], [7.516, 0.685, 9.429], [9.436, 3.09, 10.247], [5.769, 5.639, 8.702], [1.067, 6.631, 2.338], [1.444, 0.086, 6.322], [4.351, 0.59, 0.464], [9.322, 9.112, 7.913], [0.293, 2.224, 4.466], [9.126, 5.645, 8.102], [7.261, 9.108, 5.708], [7.279, 7.699, 8.785], [8.719, 4.123, 2.79], [4.337, 3.339, 0.44], [3.664, 1.269, 8.008], [2.614, 8.782, 3.517], [6.851, 2.047, 1.508], [7.689, 4.944, 6.008]], "Nb": [[5.233, 6.601, 3.998], [3.133, 1.794, 3.502], [3.566, 4.216, 6.333]], "O": [[1.649, 4.137, 5.814], [7.596, 8.906, 7.386], [9.458, 5.024, 6.382], [8.255, 1.868, 0.346], [9.94, 6.697, 3.51], [6.901, 1.668, 8.076], [10.245, 9.309, 6.343], [0.853, 9.081, 3.791], [0.811, 6.84, 5.713], [8.688, 8.679, 2.209], [3.164, 6.314, 7.232], [2.194, 7.985, 1.952], [7.31, 3.188, 6.123], [7.195, 5.919, 4.624], [9.107, 7.363, 8.486], [0.639, 2.512, 9.51], [1.475, 2.547, 2.945], [7.536, 2.843, 3.025], [8.432, 8.267, 4.743], [3.81, 3.127, 4.534], [0.747, 5.568, 8.329], [3.527, 10.243, 3.61], [4.153, 1.982, 9.546], [1.616, 5.248, 3.317], [4.142, 1.864, 1.804], [4.506, 10.02, 7.889], [6.46, 7.739, 2.896], [4.689, 9.069, 1.01], [2.746, 10.178, 0.018], [7.345, 5.703, 7.617], [2.614, 3.833, 8.102], [5.224, 4.35, 7.606], [2.489, 8.927, 6.448], [9.786, 3.858, 4.16], [2.709, 7.402, 9.489], [7.906, 5.557, 2.186], [1.912, 1.096, 7.715], [9.485, 0.999, 3.679], [5.71, 8.341, 5.442], [6.838, 0.538, 2.698], [4.679, 5.366, 5.35], [4.521, 5.051, 9.917], [4.342, 2.28, 6.727], [9.903, 2.149, 6.276], [9.085, 0.576, 8.369], [0.671, 9.016, 8.741], [0.27, 0.2, 1.181], [3.605, 7.504, 4.16], [5.082, 5.646, 2.425], [6.858, 6.281, 10.079], [5.53, 7.376, 8.332], [9.086, 3.997, 8.793], [7.522, 9.162, 9.879], [1.7, 1.219, 4.992], [1.094, 5.724, 0.856], [2.692, 3.846, 0.827], [7.521, 0.604, 5.533], [6.129, 0.781, 0.369], [6.077, 3.565, 0.932], [9.878, 3.734, 1.51]], "Zr": [[4.412, 8.307, 6.963], [0.901, 0.487, 9.682], [2.488, 5.354, 9.64], [1.458, 7.423, 7.566], [6.748, 9.187, 1.506], [0.618, 3.477, 7.599]]}}, "run_times": ["melt and quench on the learned potential PET-MAD-S 1.6 (with VASP's single points, to correct its pressure), 6 runs (96 to 102 atoms): 5,829 to 11,498 s each on 4 vCPUs (AMD EPYC, Intel Xeon).", "r²SCAN+rVV10 relaxation in VASP, 6 runs (96 to 102 atoms): 209 to 369 s each on 16 vCPUs (AMD EPYC, Intel Xeon).", "r²SCAN response to a field in VASP, 4 runs (96 to 102 atoms): 649 to 1,928 s each on 16 vCPUs (AMD EPYC, Intel Xeon).", "r²SCAN+rVV10 force constants in VASP, 4 runs (96 to 102 atoms): 401 to 629 s each on 16 vCPUs (AMD EPYC, Intel Xeon).", "r²SCAN+rVV10 elastic constants in VASP, 6 runs (96 to 102 atoms): 718 to 1,070 s each on 16 vCPUs (AMD EPYC, Intel Xeon).", "HSE06 levels in VASP, 4 runs (96 to 102 atoms): 94 to 204 s each on 16 vCPUs (AMD EPYC, Intel Xeon).", "r²SCAN optical spectrum in VASP, 4 runs (96 to 102 atoms): 454 to 667 s each on 16 vCPUs (AMD EPYC)."]}